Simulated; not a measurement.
{"formula": "V4CrPt5", "space_group": "P4/mmm", "property": "Bader charges", "method": {"name": "r²SCAN, with Bader's analysis of the density", "program": "our DFT code", "known_error": "In our tests on over 100 crystals, our DFT code's and VASP's mean charges of an element differed by 0.01 e in the median, and by about 0.3 e at most, in perchlorates, where our DFT code's match a calculation with all the electrons."}, "notes": ["Sites are numbered by element in the order of the structure's list, and are given only where an element's atoms differ by 0.05 e or more.", "A Bader charge is not an oxidation state: in a salt it's usually smaller, and in an alloy it also counts how the atoms share the space.", "Our own script averages the atoms' charges, and gives any maximum of the density on a bond between two like atoms of a non-metal or metalloid to those atoms.", "Electrons between the atoms, as in an electride, count as an atom's unless the density has a maximum there.", "The values leave out spin–orbit coupling.", "The remaining notes are on the crystal's structure and ground state.", "r²SCAN puts the magnetic metals Cr, Fe and Co too low in energy beside many of their compounds, so one that has been made can seem unstable, most of all where that element is among its competing phases.", "r²SCAN can give a metal moments that are too large, or that the real one lacks, and can choose the wrong order."], "structure": {"cell": {"a": 2.714, "c": 19.326}, "sites": [["V", "2g", 0, 0, 0.1998], ["V", "2g", 0, 0, 0.3999], ["Cr", "1a", 0, 0, 0], ["Pt", "1d", 0.5, 0.5, 0.5], ["Pt", "2h", 0.5, 0.5, 0.1022], ["Pt", "2h", 0.5, 0.5, 0.3003]], "relaxed_in": "r²SCAN", "starting_structure": "a calculated one from the Alexandria database"}, "values": {"mean_charges_e": {"V": 1.13, "Cr": 0.89, "Pt": -1.08}, "charges_of_unlike_sites_e": {"Pt1": -1.12, "Pt2": -1.03, "Pt3": -1.12}, "mean_basin_volumes_Å3": {"V": 9.8, "Cr": 10.5, "Pt": 18.6}}, "ground_state": {"method": "r²SCAN", "program": "our DFT code", "energy_above_hull_meV_per_atom": 35, "magnetic_order": "antiferromagnetic"}, "run_times": {"this_property": ["Our DFT code, r²SCAN single point with Bader charges (20 atoms, 324 k-points, spin-polarised): 57 s on 16 vCPUs (AMD EPYC)."]}}